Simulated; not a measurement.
{"subject": "A step of wet etching: the Ge–H bond of GeH(GeH₃)₂–H, attacked in water by H₂O₂, as an oxidant, with 4 further water molecules", "context": "The cluster is a free molecule that stands for one site of germanium, with no lattice to hold it. The etchant is met in peroxide baths. Clusters and etchants are crossed systematically, so this needn't be a workable etch, and one step's rate isn't a film's etch rate.", "cluster_smiles": "[GeH3][GeH:1]([GeH3])[H:2]", "etchant_smiles": "[OH:3][OH:4]", "numbered_atoms": "1 is the centre, 2 leaves it, and 3 or an atom like it attacks, and parts from 4. Protons on N, O, S and halogens are free to move, so the names are of the starting forms.", "total_charge": 0, "method": {"search": "A learned potential (OrbMol-v2), with a correction for the solvent that we fitted to DFT, searched at random for the complexes, intermediates and saddles, with protons passing directly or by way of the other molecules. It kept only paths on which the named etchant breaks the named bond, though a water may bind the centre too, and which leave the cluster's other bonds whole. So an attack by another of the molecules, on another bond or on a capping group may be faster. Most of that search ran on a quicker network that we taught to copy the potential, which then refined the lowest. All structures are closed shells, so no path by way of radicals, or of the solid's own electrons and holes, was searched.", "structures_and_vibrations": "B3LYP-D4 in PySCF, in a C-PCM continuum of water with SMD's radii (but at least 2 Å for metals), then converged the lowest candidates, followed each saddle downhill to both its ends by relaxations in short steps, and gave the vibrations, by differences of its forces. Its basis is def2-SVP on H to F, and def2-TZVP on heavier atoms without the main groups' f functions, with diffuse functions on N, chalcogens and halogens. Every structure, vibration and energy here is from DFT or beyond. ", "energies": "Final energies are single points by PySCF, in the def2-TZVPD basis with density fitting, in SMD's continuum of water at 25 °C, with SMD18's radii for Br and I and at least 2 Å for each metal. Elements past Kr have def2's scalar-relativistic core potentials, and there is no other relativity, no spin–orbit coupling and no counterpoise correction. The second continuum is C-PCM, with 1.2 times the van der Waals radii (1.32 Å for H, and at least 2.4 Å for metals) and no surface tensions. The values in a vacuum are on the same structures. There most ions with two or more negative charges don't bind their last electrons, which only the basis holds in. CCSD(T) is a composite estimate of its basis limit in a vacuum, with ωB97M-V's solvation energy added: Hartree–Fock in quadruple zeta, MP2's correlation extrapolated from triple and quadruple zeta (both by PySCF), and Psi4's DLPNO-CCSD(T) less its local MP2 in triple zeta, with its normal cut-offs, but for a tight one on pairs and looser ones on triples. The bases are jun-cc-pV(n+d)Z for H, B to F and Al to Cl, cc-pwCVnZ for the d block, and aug-cc-pwCVnZ less its highest diffuse shell for the heavier p block, with core potentials from Cu on. The d block's outer cores and the heavier p block's d shells are correlated, and other cores are frozen. On 14 small reactions of ours, the local approximation was 0.014 eV (0.6% of their mean size) from canonical CCSD(T) on average, and at most 0.04 eV (3%), and bound every complex a little too weakly.", "charges_and_bond_orders": "Charges, Wiberg's bond orders (both in intrinsic atomic orbitals) and frontier levels are ωB97M-V's in SMD. Atoms are numbered by their lines in that point's own structure, and angles are in degrees.", "free_energies": "A free energy adds to each method's energy the zero-point and thermal terms of a rigid rotor and harmonic oscillator, with Grimme's free-rotor entropy for soft modes, at 1 mol/L. Each state is the lowest arrangement that was found for it, with no symmetry number or entropy of conformers, so values are for one bond. Changes of conformer and of hydrogen bonds, the moves of protons away from an intermediate's centre or within the reactants' and products' complexes, and a metal's uptake of water are all taken to be fast.", "barriers_and_rates": "The barrier is the largest rise in free energy along the path, from the separate reactants, their complex, or any intermediate that is reached before that rise's top. B3LYP-D4, with estimated thermal terms, judges which minima off the path are so reached. But where such a minimum seemed deep enough to raise the barrier, and its way in lay within about 30 kJ/mol of that top, ωB97M-V at 25 °C settles it for all methods. Every method's barrier is along the path that is lowest by ωB97M-V, which needn't be its own lowest. Rates are Eyring's, with no tunnelling or recrossing. The continuum is that of pure water at 25 °C at every temperature, which is a rough stand-in for a hot or concentrated bath, and its own entropy is counted in the energy. Bringing molecules together costs a gas's entropy here, so a barrier from the separate reactants probably grows too fast with temperature, by roughly 15 kJ/mol in 100 K, and these rates give no reliable activation energy."}, "known_errors": "These calculations missed their check against measurements, in every method. On 31 measured rates of molecules in water, ωB97M-V's barriers are 13 kJ/mol (17%) off on average, which is over a hundredfold in rate. It orders 49 of 53 clearly different pairs of molecules' rates rightly, but its differences are about as far off as the measured ones are large. Against 19 etch rates of Si, Ge and their compounds, each taken as one site's barrier, it's 27 kJ/mol (30%) off, and orders only 16 of 21 clear pairs rightly, so it doesn't predict selectivities. Its 22 activation energies are 30 kJ/mol (51%) too low on average. No molecule tested an oxidation, fluoride's attack on Si, or any bond of Si or Ge but Si–O, and nothing tested HfO₂, ZrO₂, a low-k film or any III–V compound but AlN. For bonds of Ge, ωB97M-V rightly makes SiGe slower than Si in TMAH, but with a barrier 40 kJ/mol (46%) too high. That of Ge in H₂O₂ is 57 (83%) too high, which wrongly makes it slower than Si there, though it really etches far faster. In our oxidations by peroxides, ωB97M-V is on average 14 kJ/mol (about 12% of the barrier) above CCSD(T) at 100 highest saddles whose O–O is over 1.7 Å, by up to 49, but on average level with it at 292 shorter ones. So a barrier with a long O–O is probably too high, and its choice between two mechanisms with unlike O–O lengths is unreliable. The products' complex is the lowest oxidised form that was found, which may lie further steps beyond the last saddle. In our own tests, three new searches in place of the one, with an earlier and less thorough way of following them up, moved 102 barriers by 4 kJ/mol (6%) on average, 13 of them by over 10, and by at most 26. Converging and vibrating the structures again in a triple-zeta basis on every atom moved 21 smaller cases' barriers by 1.2 kJ/mol (1.4%) on average, and by at most 4. The forces leave out the grid's response. Adding it, on a finer grid, moved 34 structures' free energies by 0.3 kJ/mol on average (0.4% of a typical barrier), and by at most 3.", "separate_reactants": {"about": "The zero of every level is the cluster alone at 1 mol/L, and the etchant together with its waters at 1 mol/L, each in the continuum.", "cluster": {"centre": "Ge2", "centre's_charge": 0.15, "centre's_neighbours": [{"atoms": "Ge2–H7", "group": "H, which leaves", "length_ang": 1.546, "bond_order": 0.97, "charge": -0.08}, {"atoms": "Ge2–Ge1", "group": "GeH₃", "length_ang": 2.437, "bond_order": 0.99, "charge": 0.28, "angle_from_the_leaving_atom": 110}, {"atoms": "Ge2–Ge3", "group": "GeH₃", "length_ang": 2.437, "bond_order": 0.99, "charge": 0.28, "angle_from_the_leaving_atom": 110}, {"atoms": "Ge2–H8", "group": "H", "length_ang": 1.546, "bond_order": 0.97, "charge": -0.08, "angle_from_the_leaving_atom": 107}], "highest_filled_eV": -9.348, "lowest_empty_eV": 1.337}, "etchant_with_its_waters": {"molecules": "H₂O₂ + 4 H₂O", "highest_filled_eV": -10.653}}, "mechanism": "oxidation in one step", "lowest_path_found": [{"point": "the reactants' complex", "molecules": "Ge₃H₈ + H₂O₂ + 4 H₂O", "free_energy_at_25_C_kJ_per_mol": {"ωB97M-V": 26.7, "PBE0-D3(BJ)": 24.4, "r²SCAN-D4": 27.0, "LC-ωPBE-D3(BJ)": 25.8, "ωB97M-V in C-PCM": 44.2}, "energy_without_thermal_terms_by_ωB97M-V_kJ_per_mol": -23.5, "centre": "Ge2", "centre's_charge": 0.14, "centre's_neighbours": [{"atoms": "Ge2–H4", "group": "H, which leaves", "length_ang": 1.546, "bond_order": 0.97, "charge": -0.07}, {"atoms": "Ge2–Ge1", "group": "GeH₃", "length_ang": 2.435, "bond_order": 0.99, "charge": 0.28, "angle_from_the_leaving_atom": 109}, {"atoms": "Ge2–Ge3", "group": "GeH₃", "length_ang": 2.435, "bond_order": 1.0, "charge": 0.27, "angle_from_the_leaving_atom": 109}, {"atoms": "Ge2–H14", "group": "H", "length_ang": 1.545, "bond_order": 0.96, "charge": -0.08, "angle_from_the_leaving_atom": 107}]}, {"point": "saddle 1", "what": "Between the two ends of its descents, Ge2–O5 forms, H4–O5 forms, Ge2–H4 breaks, O5–O6 breaks, H18 moves from O5 to O8, H22 moves from O8 to O10 and H27 moves from O10 to O6.", "unstable_mode_per_cm": "843i", "that_mode_mostly_changes": ["H4–O5", "Ge2–H4"], "free_energy_at_25_C_kJ_per_mol": {"ωB97M-V": 157.9, "PBE0-D3(BJ)": 124.7, "r²SCAN-D4": 88.4, "LC-ωPBE-D3(BJ)": 179.3, "ωB97M-V in C-PCM": 165.5}, "energy_without_thermal_terms_by_ωB97M-V_kJ_per_mol": 117.3, "centre": "Ge2", "centre's_charge": 0.2, "centre's_neighbours": [{"atoms": "Ge2–H4", "group": "H, which leaves", "length_ang": 1.656, "bond_order": 0.63, "charge": 0.04}, {"atoms": "Ge2–Ge1", "group": "GeH₃", "length_ang": 2.437, "bond_order": 0.98, "charge": 0.29, "angle_from_the_leaving_atom": 107}, {"atoms": "Ge2–Ge3", "group": "GeH₃", "length_ang": 2.439, "bond_order": 0.98, "charge": 0.3, "angle_from_the_leaving_atom": 103}, {"atoms": "Ge2–O5", "group": "OH(O)", "length_ang": 2.974, "bond_order": 0.12, "charge": -0.46, "hydrogen_bonds_accepted": 0, "angle_from_the_leaving_atom": 8}, {"atoms": "Ge2–H14", "group": "H", "length_ang": 1.545, "bond_order": 0.96, "charge": -0.07, "angle_from_the_leaving_atom": 105}], "other_changing_bonds": [{"atoms": "H4–O5", "length_ang": 1.351, "bond_order": 0.3}, {"atoms": "O5–O6", "length_ang": 1.767, "bond_order": 0.65}]}, {"point": "the products' complex", "molecules": "Ge₃H₈O + 5 H₂O", "free_energy_at_25_C_kJ_per_mol": {"ωB97M-V": -336.5, "PBE0-D3(BJ)": -336.2, "r²SCAN-D4": -335.1, "LC-ωPBE-D3(BJ)": -338.4, "ωB97M-V in C-PCM": -320.4}, "energy_without_thermal_terms_by_ωB97M-V_kJ_per_mol": -395.9, "centre": "Ge2", "centre's_charge": 0.57, "centre's_neighbours": [{"atoms": "Ge2–H4", "group": "H(O), which leaves", "length_ang": 2.982, "bond_order": 0, "charge": 0.38}, {"atoms": "Ge2–Ge1", "group": "GeH₃", "length_ang": 2.445, "bond_order": 0.96, "charge": 0.25}, {"atoms": "Ge2–Ge3", "group": "GeH₃", "length_ang": 2.443, "bond_order": 0.97, "charge": 0.26}, {"atoms": "Ge2–O5", "group": "OH", "length_ang": 1.843, "bond_order": 0.73, "charge": -0.85, "hydrogen_bonds_accepted": 0}, {"atoms": "Ge2–H14", "group": "H", "length_ang": 1.547, "bond_order": 0.94, "charge": -0.09}], "imaginary_modes_counted_as_real_per_cm": ["28i"]}], "barrier": {"at_25_C_kJ_per_mol": {"ωB97M-V": 157.9, "PBE0-D3(BJ)": 124.7, "r²SCAN-D4": 88.4, "LC-ωPBE-D3(BJ)": 179.3, "ωB97M-V in C-PCM": 165.5}, "range_over_the_methods_kJ_per_mol": 90.9, "that_range_as_percent_of_ωB97M-V's_barrier": 58, "by_ωB97M-V_it_runs": "from the separate reactants to saddle 1", "its_parts_by_ωB97M-V_kJ_per_mol": {"energy_in_a_vacuum": 114.9, "the_continuum": 2.4, "zero_point_energy": -7.2, "thermal_enthalpy": 3.1, "minus_T_times_entropy": 44.7}, "the_same_rise_by_the_structures'_B3LYP-D4_kJ_per_mol": 115.2}, "rates": [{"celsius": 25, "barrier_by_ωB97M-V_kJ_per_mol": 157.9, "log10_of_the_rate_per_second_with_1_mol_per_L_of_etchant": {"ωB97M-V": -14.9, "PBE0-D3(BJ)": -9.1, "r²SCAN-D4": -2.7, "LC-ωPBE-D3(BJ)": -18.6, "ωB97M-V in C-PCM": -16.2}, "log10_of_the_dilute_rate_constant_from_the_separate_reactants_by_ωB97M-V_L_per_mol_s": -14.9}, {"celsius": 80, "barrier_by_ωB97M-V_kJ_per_mol": 167.0, "log10_of_the_rate_per_second_with_1_mol_per_L_of_etchant": {"ωB97M-V": -11.8, "PBE0-D3(BJ)": -6.9, "r²SCAN-D4": -1.6, "LC-ωPBE-D3(BJ)": -15.0, "ωB97M-V in C-PCM": -12.9}}], "net_reaction": {"about": "That bond's reaction with the neutral reagent, between separate molecules in the continuum with no explicit water, each at 1 mol/L but for water, which is pure. The path's own products may differ from these, as by taking up water. Against eight measured equilibria, ωB97M-V's net reactions are 28 kJ/mol (109%) too favourable for the four in which HF replaces a borate's OH, and 6 (47%) off on average for the rest.", "smiles": "OO + [GeH3][GeH2][GeH3] >> O + [OH][GeH]([GeH3])[GeH3]", "free_energy_at_25_C_kJ_per_mol": {"ωB97M-V": -351.1, "PBE0-D3(BJ)": -346.7, "r²SCAN-D4": -348.1, "LC-ωPBE-D3(BJ)": -351.4, "CCSD(T)": -360.8, "ωB97M-V in C-PCM": -342.4}, "energy_without_thermal_terms_by_ωB97M-V_kJ_per_mol": -367.5}, "starts_in_the_search": 9039, "doubts": ["Some of these results are doubtful; see the notes after them."], "series": ["Ge–H, with H or GeH₃ on the centre, in which what changes is the number of GeH₃ groups on the centre", "MH–H with two M′H₃ groups, in which what changes is the elements M and M′", "GeH(GeH₃)₂–H with each etchant"], "structures_ang": {"the separate cluster": ["Ge 0.078 -1.775 1.013", "Ge -0.942 0.286 0.205", "Ge 0.616 1.564 -1.163", "H 1.325 -1.458 1.865", "H -0.905 -2.591 1.881", "H 0.518 -2.656 -0.175", "H -2.202 -0.053 -0.624", "H -1.400 1.145 1.406", "H -0.028 2.865 -1.689", "H 1.074 0.728 -2.376", "H 1.867 1.945 -0.344"], "the reactants' complex": ["Ge 2.849 -2.051 -1.309", "Ge 1.430 -0.319 -2.268", "Ge 1.603 1.776 -1.038", "H 1.849 -0.070 -3.735", "O -1.425 -2.153 0.215", "O -2.565 -1.335 0.552", "O 0.461 -0.986 1.782", "O -1.611 2.422 1.093", "O -2.293 0.806 -1.020", "O -1.846 0.214 2.740", "H 2.770 -3.352 -2.136", "H 4.319 -1.581 -1.293", "H 2.430 -2.372 0.138", "H -0.039 -0.798 -2.292", "H 3.013 2.379 -1.210", "H 1.371 1.553 0.473", "H 0.569 2.812 -1.525", "H -0.691 -1.753 0.760", "H -2.493 -0.570 -0.095", "H -0.190 -0.467 2.302", "H 0.954 -0.326 1.269", "H -1.690 1.719 1.780", "H -0.663 2.620 1.051", "H -1.512 0.671 -1.580", "H -2.004 1.452 -0.326", "H -2.263 -0.406 2.096", "H -2.332 0.117 3.573"], "saddle 1": ["Ge -1.208 -1.717 2.070", "Ge -2.451 -0.364 0.468", "Ge -3.893 1.346 1.442", "H -1.333 0.512 -0.383", "O -0.216 0.887 -1.044", "O 1.218 1.511 -1.864", "O 2.872 1.511 0.280", "O 0.837 -1.549 -1.159", "O 2.517 -1.115 0.986", "O 2.121 -0.533 -3.434", "H -0.513 -2.901 1.373", "H -0.145 -0.842 2.762", "H -2.176 -2.261 3.140", "H -3.177 -1.221 -0.593", "H -3.065 2.231 2.392", "H -5.024 0.668 2.241", "H -4.511 2.224 0.337", "H 0.149 -0.059 -1.083", "H 0.808 2.329 -2.194", "H 2.255 1.603 -0.493", "H 2.554 2.148 0.936", "H 1.385 -1.408 -1.961", "H 1.468 -1.492 -0.400", "H 2.651 -0.149 0.812", "H 1.947 -1.150 1.770", "H 3.090 -0.504 -3.428", "H 1.837 0.295 -2.974"], "the products' complex": ["Ge -0.470 2.888 -0.843", "Ge 1.573 1.577 -0.563", "Ge 2.394 1.432 1.733", "H -0.182 -0.271 -2.112", "O 1.249 -0.131 -1.175", "O -2.528 -1.397 -0.503", "O -1.040 -0.385 -2.602", "O -0.962 -3.602 -0.120", "O -1.292 -0.181 1.702", "O 0.794 -1.825 0.944", "H -0.171 4.377 -0.568", "H -1.019 2.754 -2.280", "H -1.564 2.424 0.139", "H 2.672 2.083 -1.528", "H 1.230 1.227 2.719", "H 3.125 2.740 2.097", "H 3.380 0.254 1.873", "H 1.125 -0.756 -0.421", "H -2.182 -0.895 0.270", "H -1.308 0.516 -2.838", "H -2.060 -1.004 -1.279", "H -1.397 -4.204 0.503", "H -1.617 -2.871 -0.276", "H -0.467 -0.697 1.554", "H -1.053 0.733 1.484", "H 1.521 -2.197 1.466", "H 0.249 -2.589 0.624"]}, "notes_on_the_results": {"doubts": ["The structures' own method gives a barrier 43 kJ/mol lower, so ωB97M-V's own saddle may lie elsewhere."]}, "run_times": ["search by a learned potential (OrbMol-v2) plus a model of solvation (27 atoms): 615 s on 32 vCPUs (Intel Xeon).", "convergence of saddles, with the descents to their ends, by B3LYP-D4 in C-PCM water, in PySCF (27 atoms): 1,139 s on 8 vCPUs (AMD EPYC).", "relaxation of the lowest candidates by B3LYP-D4 in C-PCM water, in PySCF, 2 runs (27 atoms): 545 to 557 s each on 8 vCPUs (AMD EPYC).", "vibrations by B3LYP-D4 in C-PCM water, in PySCF, 4 runs (12 to 27 atoms): 214 to 1,295 s each on 16 vCPUs (AMD EPYC, Intel Xeon).", "search by a learned potential (OrbMol-v2) plus a model of solvation, 3 runs (11 to 16 atoms): 18 to 387 s each on 16 vCPUs (AMD EPYC).", "relaxation of the lowest candidates by B3LYP-D4 in C-PCM water, in PySCF, 5 runs (3 to 16 atoms): 17 to 161 s each on 4 vCPUs (AMD EPYC).", "vibrations by B3LYP-D4 in C-PCM water, in PySCF, 4 runs (3 to 16 atoms): 7 to 370 s each on 4 vCPUs (AMD EPYC).", "search by a learned potential (OrbMol-v2) plus a model of solvation, 2 runs (3 to 4 atoms): 10 to 60 s each on 4 vCPUs (AMD EPYC).", "def2-TZVPD single points in PySCF, in four functionals in SMD water, and in ωB97M-V also in C-PCM and a vacuum, 8 runs (3 to 27 atoms): 18 to 1,669 s each on 4 vCPUs (AMD EPYC, Intel Xeon)."]}